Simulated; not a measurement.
{"material": "Ru₂P on AlN(0001)", "family": "contacts to nitride semiconductors", "design": {"semiconductor": "AlN", "face": "(0001)", "contact": "Ru2P"}, "name": "Ru₂P on AlN(0001)", "semiconductor": "AlN", "semiconductor_face": "(0001)", "contact": "Ru2P", "contact_structure": "relaxed from COD 9009203", "contact_space_group": "Pnma", "spin": "none, so any magnetic order is left out", "terminating_element": null, "segregated_element": null, "method": "Periodic cells of alternating semiconductor and contact, each with two interfaces and its own orientation of the contact, which takes the strain. The learned potential PET-MAD chose each cell's endings and arrangement. Our DFT code then relaxed all but the semiconductor's middle in r²SCAN (PAW, 480 eV). A barrier joins r²SCAN's Fermi level to the bulk's HSE06 band edges through the electrostatic potential in that middle, with spin–orbit coupling in the valence edge. It is the named face's, and the interface energy is the mean of that face's and the opposite one's. The interface energy is against the bulk semiconductor and the strained contact, whose strain energy is the learned potential's, at the chemical potentials given, which are in the middle of any range that is left free, and against the pure element for any added atoms. That with no reservoir has each cell at the potentials that favour it least, of those that the two crystals allow. A relaxation has settled once its forces are under 0.12 eV/Å and the next step promises under 0.03 eV, or once they are under 0.35 eV/Å and two steps have gained under 0.03 eV.", "check_against_measurements": {"summary": "This method failed its comparison with measurements on such contacts. Against published electron barriers of 13 contacts on GaN and AlN, it was 1.16 eV off (root mean square), though studies of n-type and p-type layers differ by more than that among themselves. Within one study, the difference between two contacts was 1.00 eV off, which is worse than the 0.42 eV of predicting none. AlGaN₂, BN, most compounds and interface energies are unchecked. That comparison came before the search was made to favour stoichiometric faces, and a rerun of most of its cases was still worse than predicting none. The calculated gaps of GaN and AlN are 3.15 and 5.61 eV, against a measured 3.43 (Liu et al., MRS Proceedings) and 6.02 (Physical Review B 82, 075208, 2010). So these values are this method's, and aren't known to be a real contact's.", "properties": {}}, "notes": ["with one cell, the barrier is that of the arrangement found, and another search could give a different one", "on this polar face the barrier is rough, as the potential's slope in the semiconductor's middle is followed in a straight line to the face", "every interface is clean and at 0 K; the search lets the outer 3 to 4 Å of each crystal mix, which for a reactive metal can take up most or all of the contact, as that may be only 11 Å thick", "the search is short and can miss the lowest arrangement, and the barriers have no image lowering or band bending", "the k-mesh is shifted to leave out the zone's centre, so states at a band's very edge aren't sampled; a negative barrier means that the Fermi level lies in the band, and its size is rough", "VASP supplied the band edges' small steps from the k-mesh to the true extrema, and the spin–orbit shift", "in choosing the cells, any more or less N than a stoichiometric face has was priced at whichever end of the semiconductor's range of chemical potentials favours it least", "the search could add or remove outer atoms, so the element that meets the contact needn't be the one that usually ends this face"], "electron_barrier_eV": 2.27, "hole_barrier_eV": 3.34, "hse06_band_gap_eV": 5.61, "interface_energy_J_per_m2": 2.09, "interface_energy_with_no_reservoir_J_per_m2": 2.55, "values_are": "means over the cells", "cells_without_a_result": 0, "barrier_standard_error_eV": 0.27, "barrier_standard_error_is": "from the 0.27 eV by which such a contact's cells usually scatter", "chemical_potentials_against_the_elements_eV": {"Al": -1.63, "N": -1.63, "Ru": -0.33, "P": -0.66}, "cells": [{"contact_face": "(100)", "contact_strains_percent": [6.5, 1.8], "area_angstrom2": 58.5, "formula": "Al63N63P21Ru32", "electron_barrier_eV": 2.27, "hole_barrier_eV": 3.34, "interface_energy_J_per_m2": 2.09, "rough_electron_barrier_at_the_opposite_face_eV": 2.02, "k_mesh": [4, 4, 1], "largest_force_eV_per_angstrom": 0.072, "relaxation_settled": true, "thickest_mixed_layer_angstrom": 0.0, "contact_atoms": 53, "contact_atoms_over_3.6_angstrom_from_the_semiconductors": 34, "structure_from_the_learned_potential": {"lattice_angstrom": [[-1.553, 8.069, 0.0], [-6.212, -5.38, 0.0], [0.696, 2.945, 35.185]], "species": ["P", "P", "P", "P", "Ru", "Ru", "Ru", "Ru", "Ru", "Ru", "Ru", "P", "P", "P", "P", "P", "N", "N", "N", "N", "N", "N", "N", "Al", "Al", "Al", "Al", "Al", "Al", "Al", "N", "N", "N", "N", "N", "N", "N", "Al", "Al", "Al", "Al", "Al", "Al", "Al", "N", "N", "N", "N", "N", "N", "N", "Al", "Al", "Al", "Al", "Al", "Al", "Al", "N", "N", "N", "N", "N", "N", "N", "Al", "Al", "Al", "Al", "Al", "Al", "Al", "N", "N", "N", "N", "N", "N", "N", "Al", "Al", "Al", "Al", "Al", "Al", "Al", "N", "N", "N", "N", "N", "N", "N", "Al", "Al", "Al", "Al", "Al", "Al", "Al", "N", "N", "N", "N", "N", "N", "N", "Al", "Al", "Al", "Al", "Al", "Al", "Al", "N", "N", "N", "N", "N", "N", "N", "Al", "Al", "Al", "Al", "Al", "Al", "Al", "N", "N", "N", "N", "N", "N", "N", "Al", "Al", "Al", "Al", "Al", "Al", "Al", "Ru", "P", "P", "P", "P", "Ru", "Ru", "Ru", "Ru", "Ru", "Ru", "Ru", "Ru", "P", "P", "P", "P", "Ru", "Ru", "Ru", "Ru", "Ru", "Ru", "Ru", "Ru", "P", "P", "P", "P", "Ru", "Ru", "Ru", "Ru", "Ru", "Ru", "Ru", "Ru"], "cartesian_positions_angstrom": [[-4.461, 0.962, -14.892], [-3.673, -2.743, -14.63], [-1.283, 3.835, -14.679], [-0.818, -0.195, -14.623], [-5.784, 2.755, -14.184], [-5.404, -1.085, -13.914], [-3.234, 3.69, -13.434], [-6.39, -3.756, -13.346], [-1.469, 6.12, -13.242], [-3.927, 1.097, -12.648], [-3.9, -3.093, -12.418], [-1.911, 2.34, -12.133], [-5.908, 0.039, -12.016], [-3.281, 5.502, -11.997], [-7.331, 2.635, -11.98], [-5.097, 2.825, -11.856], [-1.616, 2.66, -10.379], [-6.166, -0.053, -10.291], [-4.625, -2.69, -10.279], [-3.12, 0.035, -10.279], [-7.738, 2.66, -10.275], [-3.075, 5.392, -10.255], [-4.72, 2.708, -10.125], [-6.173, -3.548, -9.75], [-1.547, 4.444, -9.711], [-4.569, -0.94, -9.696], [-1.606, -0.837, -9.699], [-3.141, 1.744, -9.65], [-4.691, 4.529, -9.615], [-6.226, 1.744, -9.551], [-6.223, -3.588, -7.843], [-1.543, 4.473, -7.838], [-1.547, -0.895, -7.812], [-4.662, -0.898, -7.793], [-3.108, 1.805, -7.774], [-4.647, 4.491, -7.75], [-6.223, 1.773, -7.728], [-3.11, -0.002, -7.178], [-1.551, 2.684, -7.176], [-4.667, -2.688, -7.177], [-3.093, 5.385, -7.169], [-0.018, 0.012, -7.164], [-6.206, -0.029, -7.149], [-4.653, 2.696, -7.144], [-4.664, -2.694, -5.289], [-6.215, -0.008, -5.276], [-3.105, -0.002, -5.289], [-4.66, 2.688, -5.27], [-0.004, 0.006, -5.287], [-1.55, 2.69, -5.293], [-3.096, 5.381, -5.287], [-6.212, -3.584, -4.668], [-1.554, 4.479, -4.665], [-4.657, -0.901, -4.672], [-6.216, 1.792, -4.671], [-1.553, -0.895, -4.671], [-3.104, 1.79, -4.672], [-4.658, 4.486, -4.674], [-6.212, -3.586, -2.781], [-1.553, 4.483, -2.781], [-4.659, -0.897, -2.781], [-6.212, 1.793, -2.781], [-1.553, -0.897, -2.781], [-3.106, 1.793, -2.781], [-4.659, 4.483, -2.781], [-4.659, -2.69, -2.193], [-6.212, 0.0, -2.193], [-3.106, 0.0, -2.193], [-4.659, 2.69, -2.193], [0.0, 0.0, -2.193], [-1.553, 2.69, -2.193], [-3.106, 5.38, -2.193], [-4.659, -2.69, -0.294], [-6.212, 0.0, -0.294], [-3.106, 0.0, -0.294], [-4.659, 2.69, -0.294], [0.0, 0.0, -0.294], [-1.553, 2.69, -0.294], [-3.106, 5.38, -0.294], [-6.212, -3.586, 0.294], [-1.553, 4.483, 0.294], [-4.659, -0.897, 0.294], [-6.212, 1.793, 0.294], [-1.553, -0.897, 0.294], [-3.106, 1.793, 0.294], [-4.659, 4.483, 0.294], [-6.212, -3.586, 2.193], [-1.553, 4.483, 2.193], [-4.659, -0.897, 2.193], [-6.212, 1.793, 2.193], [-1.553, -0.897, 2.193], [-3.106, 1.793, 2.193], [-4.659, 4.483, 2.193], [-4.659, -2.69, 2.781], [-6.212, 0.0, 2.781], [-3.106, 0.0, 2.781], [-4.659, 2.69, 2.781], [0.0, 0.0, 2.781], [-1.553, 2.69, 2.781], [-3.106, 5.38, 2.781], [-4.658, -2.69, 4.688], [-6.212, -0.002, 4.694], [-3.105, -0.0, 4.698], [-4.657, 2.691, 4.686], [-0.001, -0.001, 4.688], [-1.556, 2.693, 4.694], [-3.105, 5.381, 4.69], [-6.212, -3.586, 5.253], [-1.556, 4.487, 5.267], [-4.659, -0.9, 5.26], [-6.21, 1.796, 5.255], [-1.55, -0.9, 5.262], [-3.109, 1.796, 5.261], [-4.657, 4.484, 5.259], [-6.211, -3.584, 7.162], [-6.207, 1.799, 7.164], [-4.657, 4.484, 7.172], [-4.654, -0.902, 7.187], [-1.547, -0.902, 7.191], [-3.112, 1.796, 7.19], [-1.559, 4.492, 7.194], [-1.545, 2.688, 7.723], [-3.099, -0.001, 7.708], [-7.751, 2.698, 7.728], [-6.207, 0.015, 7.724], [-4.657, -2.706, 7.737], [-4.673, 2.702, 7.748], [-3.123, 5.375, 7.761], [-7.738, 2.706, 9.639], [-1.557, 2.688, 9.649], [-6.19, 0.012, 9.648], [-4.661, -2.715, 9.659], [-3.087, -0.006, 9.659], [-4.678, 2.706, 9.678], [-3.132, 5.375, 9.722], [-1.55, 4.484, 10.163], [-3.121, 1.824, 10.156], [-4.665, -0.923, 10.16], [-1.497, -0.899, 10.218], [-6.221, -3.565, 10.289], [-6.223, 1.792, 10.324], [-4.686, 4.466, 10.385], [-3.115, 0.061, 11.981], [-0.816, 0.513, 12.429], [-1.11, 4.599, 12.455], [-3.975, -2.007, 12.602], [-4.694, 1.654, 12.626], [-7.045, 1.512, 12.919], [-6.183, -2.758, 12.977], [-5.122, 3.877, 13.134], [-2.658, 2.24, 13.661], [-3.439, 6.257, 13.668], [-5.118, -0.331, 13.86], [-0.724, 0.513, 14.704], [-1.474, 4.544, 14.658], [-3.013, 0.074, 14.719], [-3.745, 4.128, 14.928], [-6.913, 1.465, 15.277], [-6.123, -2.68, 15.332], [-3.873, -2.225, 15.481], [-4.657, 1.906, 15.448], [-2.718, 6.344, 16.308], [-1.962, 2.436, 16.362], [-5.81, -0.468, 16.544], [-6.602, 3.552, 16.652], [-3.125, 0.066, 17.006], [-3.992, 4.099, 17.251], [-0.906, 0.446, 17.564], [-1.683, 4.501, 17.659], [-4.017, -2.227, 17.807], [-4.851, 1.809, 17.742], [-6.218, -2.596, 18.303], [-7.044, 1.321, 18.264], [-3.638, 6.418, 18.894], [-2.968, 2.115, 18.993], [-4.765, -0.304, 19.18], [-5.836, 3.627, 19.268], [-0.823, 0.572, 19.803], [-1.579, 4.55, 19.973]]}, "structure_relaxed_in_r2scan": {"lattice_angstrom": [[-1.553, 8.069, 0.0], [-6.212, -5.38, 0.0], [0.699, 2.986, 35.307]], "species": ["P", "P", "P", "P", "Ru", "Ru", "Ru", "Ru", "Ru", "Ru", "Ru", "P", "P", "P", "P", "P", "N", "N", "N", "N", "N", "N", "N", "Al", "Al", "Al", "Al", "Al", "Al", "Al", "N", "N", "N", "N", "N", "N", "N", "Al", "Al", "Al", "Al", "Al", "Al", "Al", "N", "N", "N", "N", "N", "N", "N", "Al", "Al", "Al", "Al", "Al", "Al", "Al", "N", "N", "N", "N", "N", "N", "N", "Al", "Al", "Al", "Al", "Al", "Al", "Al", "N", "N", "N", "N", "N", "N", "N", "Al", "Al", "Al", "Al", "Al", "Al", "Al", "N", "N", "N", "N", "N", "N", "N", "Al", "Al", "Al", "Al", "Al", "Al", "Al", "N", "N", "N", "N", "N", "N", "N", "Al", "Al", "Al", "Al", "Al", "Al", "Al", "N", "N", "N", "N", "N", "N", "N", "Al", "Al", "Al", "Al", "Al", "Al", "Al", "N", "N", "N", "N", "N", "N", "N", "Al", "Al", "Al", "Al", "Al", "Al", "Al", "Ru", "P", "P", "P", "P", "Ru", "Ru", "Ru", "Ru", "Ru", "Ru", "Ru", "Ru", "P", "P", "P", "P", "Ru", "Ru", "Ru", "Ru", "Ru", "Ru", "Ru", "Ru", "P", "P", "P", "P", "Ru", "Ru", "Ru", "Ru", "Ru", "Ru", "Ru", "Ru"], "cartesian_positions_angstrom": [[-4.427, 0.916, -14.828], [-3.657, -2.787, -14.648], [-1.282, 3.868, -14.686], [-0.791, -0.224, -14.651], [-5.739, 2.791, -14.161], [-5.378, -1.148, -13.895], [-3.198, 3.681, -13.4], [-6.419, -3.805, -13.302], [-1.492, 6.134, -13.202], [-3.939, 1.078, -12.597], [-3.897, -3.105, -12.422], [-1.893, 2.359, -12.104], [-5.916, 0.006, -12.041], [-3.291, 5.502, -11.988], [-7.306, 2.619, -11.935], [-5.112, 2.819, -11.806], [-1.612, 2.668, -10.342], [-6.167, -0.039, -10.28], [-4.634, -2.684, -10.208], [-3.119, 0.041, -10.221], [-7.751, 2.667, -10.209], [-3.082, 5.398, -10.23], [-4.702, 2.718, -10.058], [-6.178, -3.548, -9.742], [-1.543, 4.459, -9.713], [-4.578, -0.929, -9.696], [-1.608, -0.836, -9.685], [-3.137, 1.756, -9.639], [-4.689, 4.535, -9.616], [-6.222, 1.752, -9.563], [-6.228, -3.586, -7.806], [-1.543, 4.476, -7.812], [-1.55, -0.897, -7.776], [-4.666, -0.891, -7.761], [-3.104, 1.809, -7.741], [-4.645, 4.496, -7.722], [-6.225, 1.773, -7.71], [-3.111, 0.0, -7.186], [-1.55, 2.688, -7.173], [-4.668, -2.684, -7.191], [-3.092, 5.386, -7.17], [-0.016, 0.011, -7.168], [-6.208, -0.024, -7.15], [-4.655, 2.698, -7.156], [-4.664, -2.691, -5.279], [-6.216, -0.006, -5.261], [-3.105, -0.002, -5.276], [-4.661, 2.689, -5.261], [-0.004, 0.008, -5.271], [-1.551, 2.694, -5.274], [-3.096, 5.381, -5.271], [-6.211, -3.582, -4.678], [-1.553, 4.481, -4.671], [-4.656, -0.9, -4.683], [-6.216, 1.794, -4.681], [-1.554, -0.894, -4.68], [-3.106, 1.791, -4.683], [-4.66, 4.486, -4.687], [-6.212, -3.586, -2.781], [-1.553, 4.483, -2.781], [-4.659, -0.897, -2.781], [-6.212, 1.793, -2.781], [-1.553, -0.897, -2.781], [-3.106, 1.793, -2.781], [-4.659, 4.483, -2.781], [-4.659, -2.69, -2.193], [-6.212, 0.0, -2.193], [-3.106, 0.0, -2.193], [-4.659, 2.69, -2.193], [0.0, 0.0, -2.193], [-1.553, 2.69, -2.193], [-3.106, 5.38, -2.193], [-4.659, -2.69, -0.294], [-6.212, 0.0, -0.294], [-3.106, 0.0, -0.294], [-4.659, 2.69, -0.294], [0.0, 0.0, -0.294], [-1.553, 2.69, -0.294], [-3.106, 5.38, -0.294], [-6.212, -3.586, 0.294], [-1.553, 4.483, 0.294], [-4.659, -0.897, 0.294], [-6.212, 1.793, 0.294], [-1.553, -0.897, 0.294], [-3.106, 1.793, 0.294], [-4.659, 4.483, 0.294], [-6.212, -3.586, 2.193], [-1.553, 4.483, 2.193], [-4.659, -0.897, 2.193], [-6.212, 1.793, 2.193], [-1.553, -0.897, 2.193], [-3.106, 1.793, 2.193], [-4.659, 4.483, 2.193], [-4.659, -2.69, 2.781], [-6.212, 0.0, 2.781], [-3.106, 0.0, 2.781], [-4.659, 2.69, 2.781], [0.0, 0.0, 2.781], [-1.553, 2.69, 2.781], [-3.106, 5.38, 2.781], [-4.661, -2.692, 4.677], [-6.214, -0.004, 4.683], [-3.107, -0.002, 4.686], [-4.662, 2.689, 4.677], [-0.004, -0.001, 4.678], [-1.558, 2.691, 4.683], [-3.108, 5.379, 4.679], [-6.215, -3.587, 5.266], [-1.56, 4.485, 5.28], [-4.662, -0.903, 5.273], [-6.214, 1.793, 5.266], [-1.552, -0.901, 5.275], [-3.113, 1.794, 5.272], [-4.661, 4.482, 5.27], [-6.217, -3.587, 7.16], [-6.215, 1.794, 7.158], [-4.664, 4.482, 7.165], [-4.659, -0.907, 7.177], [-1.552, -0.903, 7.182], [-3.118, 1.794, 7.178], [-1.565, 4.487, 7.188], [-1.553, 2.682, 7.753], [-3.105, -0.004, 7.74], [-7.756, 2.695, 7.764], [-6.21, 0.008, 7.754], [-4.662, -2.71, 7.774], [-4.682, 2.699, 7.774], [-3.131, 5.373, 7.79], [-7.743, 2.709, 9.653], [-1.572, 2.686, 9.653], [-6.199, -0.004, 9.648], [-4.667, -2.722, 9.669], [-3.091, -0.008, 9.643], [-4.696, 2.704, 9.668], [-3.135, 5.372, 9.716], [-1.56, 4.479, 10.197], [-3.14, 1.832, 10.18], [-4.673, -0.935, 10.197], [-1.494, -0.902, 10.24], [-6.233, -3.561, 10.347], [-6.235, 1.775, 10.364], [-4.687, 4.459, 10.445], [-3.098, 0.073, 11.931], [-0.786, 0.537, 12.507], [-1.096, 4.629, 12.468], [-3.93, -1.982, 12.616], [-4.647, 1.674, 12.612], [-6.976, 1.507, 12.979], [-6.15, -2.685, 13.04], [-5.042, 3.907, 13.12], [-2.629, 2.188, 13.718], [-3.433, 6.342, 13.727], [-5.019, -0.291, 13.888], [-0.681, 0.541, 14.763], [-1.455, 4.597, 14.66], [-2.94, 0.105, 14.874], [-3.709, 4.144, 14.932], [-6.873, 1.458, 15.35], [-6.08, -2.634, 15.384], [-3.836, -2.221, 15.57], [-4.632, 1.944, 15.545], [-2.679, 6.432, 16.416], [-1.889, 2.423, 16.47], [-5.807, -0.484, 16.607], [-6.579, 3.556, 16.726], [-3.141, 0.088, 17.122], [-3.889, 4.112, 17.228], [-0.906, 0.472, 17.666], [-1.649, 4.534, 17.772], [-3.984, -2.228, 17.86], [-4.833, 1.869, 17.821], [-6.154, -2.596, 18.433], [-6.988, 1.331, 18.389], [-3.651, 6.382, 19.014], [-2.947, 2.14, 19.061], [-4.762, -0.294, 19.322], [-5.735, 3.671, 19.343], [-0.777, 0.552, 19.896], [-1.561, 4.565, 20.061]]}}], "notes_on_the_results": {"notes": ["the search could add or remove atoms at the chemical potentials given, as if from a reservoir, and the interface energy includes what that gained; had the two crystals been their only source, with pure elements left over, the same cells would give 2.55 J/m², or less if those elements reacted in turn"]}, "run_times": ["structure search with the learned potential PET-MAD (179 atoms): 839 s on 16 vCPUs (Intel Xeon).", "r²SCAN relaxation in our DFT code (179 atoms): 385 s on 16 vCPUs (Intel Xeon).", "r²SCAN single point in our DFT code (179 atoms): 942 s on 16 vCPUs (Intel Xeon)."]}